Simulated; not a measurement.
{"formula": "YPdIn5", "space_group": "P4/mmm", "property": "plasma frequency and Fermi velocity", "method": {"name": "r²SCAN", "program": "The DFT code and BoltzTraP2 26.3.1", "known_error": "In our tests on 28 metals, its plasma frequencies missed the measured ones by 13% in the median and were mostly too high, most of all in the magnets Fe and FeSn, at 1.7 and 2.6 times the measured."}, "notes": ["BoltzTraP2 interpolated the bands from 784 irreducible k-points. The sums over the Fermi surface are at 300 K, without spin–orbit coupling. The plasma frequency is Drude's, unscreened. All electrons are taken to have one mean free path λ, which isn't calculated. Correlations that make electrons heavier are left out."], "structure": {"cell": {"a": 4.693, "c": 7.416}, "sites": [["Y", "1a", 0, 0, 0], ["Pd", "1b", 0, 0, 0.5], ["In", "1c", 0.5, 0.5, 0], ["In", "4i", 0, 0.5, 0.2968]], "relaxed_in": "r²SCAN", "starting_structure": "a calculated one from the Open Quantum Materials Database"}, "values": {"plasma_frequency_eV": 5.62, "rms_fermi_velocity_1e5_m_per_s": 8.74, "resistivity_times_mean_free_path_1e-16_ohm_m2": 14.2, "lowest_plasma_frequency_eV": 4.17, "highest_plasma_frequency_eV": 6.22, "resistivity_times_mean_free_path_along_best_axis_1e-16_ohm_m2": 11.8, "resistivity_times_mean_free_path_along_worst_axis_1e-16_ohm_m2": 23.6}, "ground_state": {"method": "r²SCAN", "program": "dft", "energy_above_hull_meV_per_atom": 9, "magnetic_order": "none"}, "notes_on_the_results": {"notes": ["The plasma frequency is 6.22 eV in the ab plane and 4.17 along c, with a root mean square of 5.62. On their own k-mesh, these sums have 0.37 states per eV and atom at the Fermi level.", "The resistivity times λ is 11.8 × 10⁻¹⁶ Ω m² in the ab plane and 23.6 along c, with a harmonic mean of 14.2."]}, "run_times": {"this_property": ["r²SCAN single point with band energies, 2 runs (7 atoms, 294 k-points): 19 s (bands at 60 k-points) and 19 s (bands at 128 k-points) on 4 vCPUs (AMD EPYC).", "r²SCAN single point with band energies, 5 runs (7 atoms, 294 k-points): from 12 s (bands at 320 k-points) to 16 s (bands at 784 k-points) on 16 vCPUs (AMD EPYC), summing to 68 s.", "BoltzTraP2, band interpolation and Boltzmann transport, 4 runs (7 atoms, 4 bands): from 5 s (128 irreducible k-points) to 8 s (784 irreducible k-points) on 4 vCPUs (AMD EPYC), summing to 27 s.", "Together these used 22 vCPU-minutes."]}}